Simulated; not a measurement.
{"formula": "Mg2Si", "space_group": "Fm-3m", "property": "the formation energy and the cohesive energy", "method": {"name": "the RPA on formation and cohesion, starting from the crystal as relaxed in r²SCAN", "program": "VASP 6.6.1", "as_run": ["VASP calculated the energy by the RPA, with exact exchange, on r²SCAN's orbitals, for the structure that r²SCAN relaxed, and moved no atom."], "by_quantity": ["formation energy, cohesive energy: RPA"], "in_general": "Exact exchange plus correlation in the random-phase approximation (RPA), on r²SCAN's orbitals, for the relaxed crystal, its elements and most free atoms, without vibrations. It takes metals and magnets. In our tests it missed 41 measured formation enthalpies by 0.05 eV per atom on average, and r²SCAN by 0.07. Twelve light insulators' cohesive energies were 0.1 to 0.4 eV per atom below the measurements in Goldzak et al. (2022). VASP gives the exchange and correlation energies. In a second check, our DFT code repeats them for the crystal and most elements, but no free atom. Our own scripts combine and extrapolate runs with several cutoffs, k-meshes, boxes and frozen cores.", "caveats": ["The error is judged from the changes with the k-mesh and from tests against a second program. The cohesive energy's error also has an allowance for the free atoms, which is largest, and partly a guess, for an open d shell. Both errors leave out the RPA's own error.", "The RPA's orbitals, r²SCAN's and not PBEsol's, were chosen here partly because they matched measured energies and volumes slightly better, in tests that may have included this crystal."]}, "notes": ["VASP calculated the energy by the RPA, with exact exchange, on r²SCAN's orbitals, for the structure that r²SCAN relaxed, and moved no atom.", "The error is judged from the changes with the k-mesh and from tests against a second program. The cohesive energy's error also has an allowance for the free atoms, which is largest, and partly a guess, for an open d shell. Both errors leave out the RPA's own error. Between two forms of one formula the elements cancel, which usually leaves an error of 0.01 to 0.025 eV per atom. The calculations went as far as 216 k-points for Mg₂Si."], "structure": {"cell": {"a": 6.338}, "sites": [["Mg", "8c", 0.25, 0.25, 0.25], ["Si", "4a", 0, 0, 0]], "relaxed_in": "r²SCAN", "starting_structure": "a measured one from the Crystallography Open Database"}, "values": {"formation_energy_by_the_RPA_in_eV_per_atom": -0.22, "cohesive_energy_by_the_RPA_in_eV_per_atom": 2.62}, "notes_on_the_results": {"notes": ["Formation energy by the RPA: −0.22 ± 0.03 eV per atom, from hcp Mg (space group P6_3/mmc) and Si (space group Fd-3m), whose energies were found beforehand. Solid Mg and Si are as r²SCAN+rVV10 relaxed them.", "r²SCAN itself gives a formation energy of −0.204 eV per atom.", "Cohesive energy by the RPA: 2.62 ± 0.05 eV per atom, from free atoms, without zero-point motion. For comparison, it gives 1.37 for hcp Mg and 4.46 for Si, in eV per atom.", "r²SCAN itself gives a cohesive energy of 2.90 eV per atom. On the same structure as the RPA, exact exchange alone gives 1.6 eV per atom."], "on_the_method": {"uncertainty_of_the_calculation": {"formation energy": "0.03 eV per atom", "cohesive energy": "0.05 eV per atom"}}}, "run_times": {"this_calculation": ["Choice of k-meshes: 1 s on 4 vCPUs (AMD EPYC).", "VASP, r²SCAN ground state (3 atoms, 18×18×18 k-mesh): 95 s on 16 vCPUs (AMD EPYC).", "VASP, RPA@r²SCAN total energy with its ground state (3 atoms, 3×3×3 k-mesh, 540 eV cutoff, all bands, 360 eV response cutoff): 7.4 min on 32 vCPUs (AMD EPYC).", "VASP, EXX@r²SCAN energy with its ground state, 2 runs (3 atoms, 3×3×3 k-mesh): 11 to 17 s each on 16 vCPUs (AMD EPYC).", "VASP, RPA@r²SCAN total energy at reduced cutoffs with its ground state, 3 runs (3 atoms, 400 eV cutoff, bands to 182 eV, 124 eV response cutoff): from 22 s (3×3×3 k-mesh) to 7.3 min (6×6×6 k-mesh) on 16 vCPUs (AMD EPYC), summing to 8.9 min.", "Together these used 6.9 vCPU-hours."]}}